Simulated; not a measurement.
{"conductor": "TiN (rock salt)", "boundary": "Σ75 (7-51)[11-2] symmetric tilt boundary", "disorientation_deg": 23.1, "series": ["The resistance of grain boundaries in TiN (rock salt): symmetric tilt about [11-2]", "The resistance of the Σ75 (7-51)[11-2] symmetric tilt boundary in cubic conductors"], "method": "Landauer transmission at zero bias between two semi-infinite perfect crystals, from plane-wave PAW DFT in our DFT code, in r²SCAN, PBEsol and LAK (the meta-GGA of Lebeda, Aschebrock and Kümmel), all on one structure. The junction's potential comes from a slab of 196 atoms, with about 15 Å or more of each crystal, k-points that span 57 Å or more, Fermi–Dirac occupations at 300 K and no search for lower electronic states. Each crystal's potential comes from a bulk run of its own. The plane waves fade out smoothly around 510 eV in r²SCAN, 480 eV in PBEsol and 570 eV in LAK. The conductance per area, G, is averaged over the electrons' energies at 300 K, with the atoms at rest, and is summed over 308 inequivalent k-points in r²SCAN, which the program refined. With G₁ and G₂ the perfect crystals' ballistic conductances, the specific resistance is 1/G − (1/G₁ + 1/G₂)/2, a formula that takes the arriving electrons' directions to be randomised. 1 fΩ m² is 10⁻¹⁵ Ω m². In r²SCAN, PBEsol and LAK we left out the program's second self-consistent run, at 300 K and on refined k-points.", "structure_found_by": "The clean boundary is flat, ordered and at 0 K. 472 trials on interatomic potentials, ranked by the learned potential PET-MAD, proposed its forms, at the crystal's own composition. r²SCAN relaxed the best in a periodic bicrystal, whose boundaries are about 13 Å apart, and this is the lowest that ended soundly, or the simplest that ties with it. It was then set between two perfect crystals at r²SCAN's lattice, which were held at the offset of that bicrystal's grains, and r²SCAN relaxed the 19 Å between them again, in a slab with about 7 Å or more of each.", "tests": "On 15 ordered grain boundaries in 11 conductors, 25 Å of each crystal in the slab changed the resistance by at most 0.5%. Relaxing a region about 10 Å thicker around each of those boundaries changed its resistance by at most 2%. As a second code, SIESTA with TBtrans repeated 200 of our smaller ordered boundaries in PBEsol, on the same structures and by the same formula. Of those, 95 had a guest, and 183 were drawn at random. It gave no result on 2 more. Our DFT code's whole resistance differed from SIESTA's by a median 1.3%, and by at most 20%.", "lab_check": "We found no usable measurement of the resistance of a boundary or fault in such a compound. On elemental metals' clean boundaries this method missed its lab check, as in earlier studies, since real polycrystals resisted up to several times as much.", "doubts": ["Some of these results are doubtful; see the notes after them."], "results": {"r²SCAN": {"specific_resistance_fOhm_m2": 0.798, "conductance_per_fOhm_m2": 0.628, "perfect_crystal's_ballistic_conductance_per_fOhm_m2": 1.26, "percent_of_channels_reflected": 50.1, "program's_estimate_of_the_k_sum's_error_in_the_conductance_percent": 0.6}, "PBEsol": {"specific_resistance_fOhm_m2": 0.794, "conductance_per_fOhm_m2": 0.6288, "perfect_crystal's_ballistic_conductance_per_fOhm_m2": 1.26, "percent_of_channels_reflected": 49.9, "program's_estimate_of_the_k_sum's_error_in_the_conductance_percent": 0.6}, "LAK": {"specific_resistance_fOhm_m2": 0.793, "conductance_per_fOhm_m2": 0.6304, "perfect_crystal's_ballistic_conductance_per_fOhm_m2": 1.26, "percent_of_channels_reflected": 50.0, "program's_estimate_of_the_k_sum's_error_in_the_conductance_percent": 0.6}}, "range_across_methods_as_percent_of_their_mean": 0.6, "resistivity_that_one_such_boundary_across_a_line_every_10_nm_would_add_uOhm_cm": {"r²SCAN": 7.98, "PBEsol": 7.94, "LAK": 7.93}, "copper_calculated_likewise": {"boundary": "Σ5 (210)[001] symmetric tilt boundary", "specific_resistance_fOhm_m2": {"r²SCAN": 0.142, "PBEsol": 0.14, "LAK": 0.146}, "this_boundary's_over_that": {"r²SCAN": 5.6, "PBEsol": 5.7, "LAK": 5.4}}, "the_boundary": {"about": "In r²SCAN, for the clean boundary in the periodic bicrystal. A bond joins unlike atoms within 2.64 Å. An atom is disturbed if its neighbours lie, as a root mean square, over a tenth of the shortest bond from their places in either grain.", "lattice_constants_A": [4.232, 4.232, 4.232], "energy_J_m2": 2.357, "excess_volume_A3_per_A2": 0.48, "repeat's_area_A2": 38.8, "the_boundary's_plane_is": "no mirror or glide plane", "disturbed_atoms_per_nm2": 51.6, "net_bonds_missing_per_nm2": 15.5, "shortest_distances_A": {"bicrystal": {"N–N": 2.47, "N–Ti": 1.9, "Ti–Ti": 2.77}, "bulk": {"N–N": 2.99, "N–Ti": 2.12, "Ti–Ti": 2.99}}}, "its_electrons": {"method": "r²SCAN", "percent_reflected_at_0.15_eV_below_the_Fermi_level_at_it_and_0.15_eV_above": [49, 50, 50], "least_and_most_Bader_charge_e": {"between_the_crystals": {"Ti": [1.49, 1.89], "N": [-1.85, -1.55]}, "in_the_lower_crystal": {"Ti": 1.83, "N": -1.83}}}, "structure": {"repeat_in_the_plane_A": [[5.1833, 0.0, 0.0], [-2.5917, 7.4815, 0.0]], "lower_crystal": {"fills_the_heights_below_A": 3.37, "vectors_A": [[-5.1833, 0.0, 0.0], [-2.5917, -7.4815, 0.0], [1.7278, 2.3941, 0.4887]], "atoms_A": [["Ti", 1.289, 7.411, 6.424], ["N", 1.289, 11.002, 7.157]]}, "atoms_between_A": [["Ti", 3.883, 0.534, 3.51], ["N", 2.153, 1.727, 3.74], ["Ti", 0.425, 2.924, 3.978], ["N", -1.305, 4.117, 4.221], ["Ti", 2.15, 5.31, 4.453], ["N", 0.424, 6.511, 4.702], ["Ti", 1.286, 0.226, 4.95], ["N", -0.434, 1.437, 5.207], ["Ti", 3.014, 2.629, 5.455], ["N", 1.29, 3.821, 5.695], ["Ti", -0.428, 5.023, 5.934], ["N", 3.017, 6.22, 6.175], ["Ti", 1.279, 7.412, 6.385], ["N", 2.16, 1.14, 6.673], ["Ti", 0.42, 2.321, 6.919], ["N", 3.881, 3.515, 7.162], ["Ti", 2.172, 4.726, 7.401], ["N", 0.41, 5.894, 7.619], ["Ti", -1.295, 7.146, 7.887], ["N", 4.744, 0.846, 8.132], ["Ti", 3.014, 2.03, 8.415], ["N", 1.295, 3.216, 8.658], ["Ti", -0.432, 4.362, 8.907], ["N", 3.015, 5.593, 9.071], ["Ti", 1.276, 6.803, 9.269], ["N", 2.159, 0.57, 9.634], ["Ti", 0.42, 1.746, 10.007], ["N", 3.902, 2.922, 10.215], ["Ti", 2.184, 4.113, 10.391], ["N", 0.426, 5.302, 10.54], ["Ti", -1.333, 6.509, 10.651], ["N", 4.712, 0.229, 10.853], ["Ti", 2.976, 1.467, 11.278], ["N", 1.353, 2.663, 11.819], ["Ti", -0.342, 3.904, 11.991], ["N", 3.061, 5.118, 12.028], ["Ti", 1.387, 6.286, 12.075], ["N", 4.822, 0.048, 13.316], ["Ti", -1.278, 6.423, 13.476], ["N", 0.466, 5.184, 13.521], ["Ti", 2.249, 3.947, 13.583], ["N", 3.949, 2.811, 13.844], ["Ti", 0.37, 1.528, 14.264], ["N", 2.138, 0.384, 14.556], ["Ti", 1.257, 6.696, 14.817], ["N", 3.042, 5.419, 14.988], ["Ti", -0.366, 4.246, 15.158], ["N", 1.326, 3.077, 15.376], ["Ti", 2.996, 1.884, 15.606], ["N", 4.761, 0.707, 15.963], ["Ti", -1.287, 6.948, 16.278], ["N", 0.438, 5.74, 16.471], ["Ti", 2.185, 4.537, 16.652], ["N", 3.9, 3.362, 16.897], ["Ti", 0.443, 2.189, 17.161], ["N", 2.17, 0.984, 17.409], ["Ti", 1.309, 7.267, 17.659], ["N", 3.023, 6.043, 17.926], ["Ti", -0.42, 4.862, 18.145], ["N", 1.309, 3.662, 18.384], ["Ti", 3.032, 2.453, 18.623], ["N", -0.419, 1.275, 18.877], ["Ti", 1.296, 0.076, 19.137], ["N", 0.441, 6.362, 19.37], ["Ti", 2.172, 5.153, 19.606], ["N", -1.286, 3.959, 19.856], ["Ti", 0.439, 2.77, 20.101], ["N", 2.17, 1.574, 20.345], ["Ti", 3.892, 0.372, 20.603], ["N", -2.151, 6.656, 20.839], ["Ti", -0.424, 5.457, 21.093], ["N", 1.304, 4.263, 21.326], ["Ti", 3.031, 3.069, 21.563], ["N", -0.425, 1.868, 21.811]], "upper_crystal": {"fills_the_heights_above_A": 21.931, "vectors_A": [[5.1833, 0.0, 0.0], [2.5917, 7.4815, 0.0], [-1.7278, -2.3941, 0.4887]], "atoms_A": [["Ti", 1.303, 0.071, 19.121], ["N", 1.303, -3.52, 19.854]]}}, "notes_on_the_results": {"doubts": ["In the transmission's longer slab r²SCAN leaves a force of 0.16 eV/Å on a relaxed atom."]}, "run_times": ["r²SCAN relaxation between two leads, in our DFT code (132 atoms): 17 s on one H100.", "r²SCAN transmission in our DFT code (196 atoms): 115 s on one H100.", "PBEsol transmission in our DFT code (196 atoms): 118 s on one H100.", "LAK transmission in our DFT code (196 atoms): 141 s on one H100."]}